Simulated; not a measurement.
{"formula": "BaPdAg2", "space_group": "Cmcm", "property": "electric field gradients and quadrupole couplings", "method": {"name": "r²SCAN", "program": "our DFT code", "known_error": "In our tests on 74 crystals, 83 quadrupole couplings of various elements lay typically 10% from the measured ones, and within 25% four times in five, though small ones can be far off."}, "notes": ["The gradients are for atoms at rest. Vzz is the tensor's principal value of largest size. A coupling is the size of eQVzz/h, for the isotope's tabulated quadrupole moment Q (Stone, IAEA, INDC(NDS)-0833, 2021).", "The gradient at Pd is what is left of large parts that cancel. In our repeats of gradients over 0.3 × 10²¹ V/m² that passed our other checks, our DFT code's and VASP's sizes differed by over a quarter at 3 of 36 sites of Pd and 12 of 55 of Pt."], "caution": "Some of these results are doubtful; see the notes after them.", "values": {"sites": {"Ba": {"Vzz_1e21_V_per_m2": 8.67, "asymmetry": 0.8, "Vzz_axis": "along c", "isotope": "137Ba", "quadrupole_coupling_size_MHz": 49.5, "highest_NQR_line_MHz": 27.2}, "Pd": {"Vzz_1e21_V_per_m2": 10.4, "asymmetry": 0.15, "isotope": "105Pd", "quadrupole_coupling_size_MHz": 166, "highest_NQR_line_MHz": 49.4}, "Ag": {"Vzz_1e21_V_per_m2": 8.66, "asymmetry": 0.1}}}, "structure": {"cell": {"a": 4.534, "b": 11.057, "c": 7.935}, "sites": [["Ba", "4c", 0, 0.0568, 0.25], ["Pd", "4c", 0, 0.7788, 0.25], ["Ag", "8f", 0, 0.3287, 0.0629]], "relaxed_in": "r²SCAN", "starting_structure": "a calculated one from the Alexandria database"}, "ground_state": {"method": "r²SCAN", "program": "our DFT code", "energy_above_hull_meV_per_atom": 57, "magnetic_order": "none"}, "notes_on_the_results": {"notes": ["At Pd and Ag, a coarser mesh of k-points may change the gradient by up to a quarter, or by 0.04 × 10²¹ V/m² where it is small."]}, "run_times": {"this_property": ["Our DFT code, r²SCAN single point with electric field gradients, 2 runs (8 atoms): 18 s (960 k-points) and 36 s (2,160 k-points) on 16 vCPUs (Intel Xeon)."]}}